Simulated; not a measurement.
{"formula": "Zr5Ru4Rh", "space_group": "P4/mmm", "property": "optical response and colour of a metal", "method": {"name": "r²SCAN", "program": "dft", "known_error": "In our tests on 21 metals, its reflectance near 633 nm missed the measured one by 4 percentage points in the median, but by 19 to 28 in copper, TiN and AuAl₂, and in an earlier test by 38 in VN."}, "notes": ["The spectrum is that of independent particles, without local fields or spin–orbit coupling. The free electrons' damping isn't calculated, but taken as 0.1 eV. The transitions between bands are smeared by 0.1 eV, and their lifetimes, which would smooth peaks and dips, are left out.", "A reflectance is a flat surface's at normal incidence, and the colour is that of its mirror reflection in daylight. They and ε are means over polarisations. The film is free-standing and has that mean ε, and the sunlight is AM1.5G. The sphere is far smaller than the wavelength, and a value for a range is a mean over photon energy. The dip is the lowest clear local minimum from 390 to 750 nm, and its place is only rough.", "The lowest plasmon is taken as the first energy at which ε₁ rises through zero with an ε₂ under 2, or under 5 if that zero is sharp. The strongest peak of energy loss can lie far higher. Over 8 eV ε₁ often grazes zero, so the plasmon can be many eV wide, and another zero could have counted. Its energy hasn't been tested against measurement."], "structure": {"cell": {"a": 3.269, "c": 16.249}, "sites": [["Zr", "1a", 0, 0, 0], ["Zr", "2g", 0, 0, 0.1999], ["Zr", "2g", 0, 0, 0.3994], ["Ru", "2h", 0.5, 0.5, 0.1002], ["Ru", "2h", 0.5, 0.5, 0.3008], ["Rh", "1d", 0.5, 0.5, 0.5]], "relaxed_in": "r²SCAN", "starting_structure": "a calculated one from the Alexandria database"}, "values": {"unscreened_plasma_energy_of_free_electrons_eV": 4.09, "least_unscreened_plasma_energy_over_polarisations_eV": 3.86, "polarisation_of_plasmon_and_onset": "none, as they are those of the mean ε", "lowest_plasmon_eV": 11.64, "interband_onset_eV": null, "reflectance_percent": {"450 nm": 46, "550 nm": 47, "633 nm": 52, "650 nm": 53}, "permittivity_at_633_nm": {"ε1": 1.8, "ε2": 19}, "dip_in_reflectance": {"wavelength_nm": 440, "reflectance_percent": 46}, "interband_ε2": {"0.5 eV": 62, "0.75 eV": 42, "1 eV": 32, "1.25 eV": 25, "1.5 eV": 26, "2 eV": 18, "3 eV": 18, "5 eV": 13}, "colour_CIELAB": {"L*": 75, "a*": 3, "b*": 2, "C*": 3}, "sunlight_absorbed_by_an_opaque_piece_percent": 44, "daylight_through_a_10_nm_film_percent": 26, "width_of_hyperbolic_range_eV": 0.0, "absorption_of_a_small_sphere_in_water_um2_per_um3": {"400 to 700 nm": 11, "700 to 1350 nm": 5.2}, "mean_interband_ε2_from_800_to_2500_nm": 35}, "ground_state": {"method": "r²SCAN", "program": "dft", "energy_above_hull_meV_per_atom": 16, "magnetic_order": "none"}, "notes_on_the_results": {"notes": ["The free electrons' plasma energy is 4.09 eV (4.2 across c and 3.9 along c). The mean ε₁ first rises through zero at 1.24 eV, but with an ε₂ of 26 that is too damped to count as a plasmon. The lowest zero that is sharp, or has little loss, is the plasmon at 11.64 eV.", "Up to 8 eV, the mean ε₂ of the transitions between bands has a local peak of 23 at 3.7 eV. It is already over 1 at 0.3 eV, the lowest energy that is looked at, so no onset is given. A clear window, in which it stays under 1 just above the plasmon, is looked for only where the plasmon lies under 5 eV.", "The absorption of a small sphere of it in water has no strong, clear peak between 0.5 and 5 eV, but rises to 40 μm² per μm³ by 5 eV. The sphere's plasmon needs ε₁ near −3.5 and a small ε₂.", "From 1.52 eV to 1.77 eV, ε₁ is negative for one polarisation and positive for another. But to count as hyperbolic it has to be larger in size than ε₂ in both, and no such range is 0.05 eV wide. Within that stretch it comes nearest at 1.64 eV, where ε is 3.4 + 26i across c and −1.0 + 24i along c."]}, "run_times": {"this_property": ["r²SCAN single point with independent-particle optics (10 atoms, 507 k-points, 174 bands, k·p interpolation between the k-points): 2.5 min on 4 vCPUs (AMD EPYC)."]}}